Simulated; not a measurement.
{"formula": "Zr2NiP2", "space_group": "P6_3/mmc", "property": "Raman spectrum", "method": {"name": "harmonic modes at Γ, from force constants by perturbation theory in r²SCAN", "program": "The DFT code, with our own scripts for the modes and their symmetries", "known_error": "In our tests on 8 metals, half of 23 measured Raman lines were met within 2.1%, but three were 13 to 15% off."}, "notes": ["Only a few kinds of bond are examined in naming a mode's motion, so it may also stretch others.", "The lines' areas aren't calculated.", "The k-points can move a metal's low modes far: in our tests a denser mesh raised one by half in one metal, and made a large imaginary one real in another."], "caution": "Some of these results are doubtful; see the notes after them.", "structure": {"cell": {"a": 3.753, "c": 13.162}, "sites": [["Zr", "4f", "1/3", "2/3", 0.6102], ["Ni", "2b", 0, 0, 0.25], ["P", "2a", 0, 0, 0], ["P", "2c", "1/3", "2/3", 0.25]], "relaxed_in": "r²SCAN", "starting_structure": "a calculated one from the Materials Project"}, "values": {"lines_allowed_by_symmetry": 5, "strongest_line_cm-1": null, "strongest_line_percent_of_area": null, "strongest_line_efficiency_1e-9_per_cm_per_sr": null, "total_efficiency_1e-9_per_cm_per_sr": null, "lines": [{"frequency_cm-1": 100, "symmetry": "E2g", "kinetic_energy_and_motion": "Zr 44%, Ni 39%, P 17%"}, {"frequency_cm-1": 162, "symmetry": "E1g", "kinetic_energy_and_motion": "Zr 100%"}, {"frequency_cm-1": 194, "symmetry": "E2g", "kinetic_energy_and_motion": "Zr 56%, Ni 34%"}, {"frequency_cm-1": 205, "symmetry": "A1g", "kinetic_energy_and_motion": "Zr 100%"}, {"frequency_cm-1": 425, "symmetry": "E2g", "kinetic_energy_and_motion": "P 72%, Ni 28%; stretches Ni–P"}], "optical_modes_by_where_symmetry_allows_them": {"Raman": "A1g + E1g + 3E2g", "infrared": "3A2u + 3E1u", "neither Raman nor infrared": "3B1g + 2B2u + 2E2u"}}, "ground_state": {"method": "r²SCAN", "program": "dft", "energy_above_hull_meV_per_atom": 0, "magnetic_order": "none"}, "notes_on_the_results": {"notes": ["In r²SCAN the crystal has no gap, so any laser would be in resonance.", "A separate calculation of its harmonic spectrum, by frozen waves, found no imaginary mode at its own wavevectors."]}, "run_times": {"this_property": ["r²SCAN DFPT Γ-point phonons with their ground state (10 atoms, 676 k-points): 5.7 min on 16 vCPUs (AMD EPYC)."]}}